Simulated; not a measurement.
{"property": "adsorption energy", "adsorbate": "BiCl3", "adsorbate_name": "bismuth trichloride", "adsorbate_formula": "BiCl3", "surface": "bare Cu(111)", "series": ["Adsorption of compounds of Bi on bare Cu(111), changing the ligands", "Adsorption of the compounds MCl3 on bare Cu(111), changing the central atom M", "Adsorption of BiCl3 on the metals, nitrides and oxides that meet in selective deposition, changing the surface"], "definition": "The energy of the slab with one adsorbate, less those of the relaxed clean slab and the free adsorbate, so that a negative one means binding. It has no zero-point, thermal or spin–orbit term.", "method": "Plane-wave PAW DFT, with a dipole correction and Gaussian smearing of 0.2 eV, extrapolated to none. r²SCAN+rVV10 relaxed the slabs at a cutoff of 570 eV with a shifted 2×2 mesh, and their energies are single points with a shifted 4×4 mesh. rev-vdW-DF2 and vdW-DF2 each relaxed the lowest structure and its references again, with no search of its own (so a looser form may be lower in it) and with the slab scaled to its own lattice, at 510 eV (570 for vdW-DF2). The free adsorbate is in a box, at Γ with 0.01 eV of smearing. The DFT code's cutoffs are the middle of a smooth edge, and its single points have its search for lower electronic states. The slab's runs have no spin.", "slab": "The slab was cut from the bulk crystal, with 4 atomic layers. The lowest 2 are held at the bulk's places. Its cell has 64 Cu, and one adsorbate on one side, which is 1.14 per nm².", "search": "The learned potential PET-MAD with D3 and another learned potential proposed poses from 208 starts and 48 further moves. DFT took a few steps in 21 trials, and went on to relax 6. The search was for the whole molecule, and didn't look for its reactions, whose products may lie much lower. Starts were put in contact, so a barrier may lie between the gas and a structure here.", "known_errors": "Against 16 measured energies of NH₃ and small organic molecules on Cu, Ag, Au and Pt, r²SCAN+rVV10 failed our check. It missed them by 0.22 eV on average (31% of their mean), always binding too strongly, and changes between like cases by 0.22 eV (42%). The other methods' errors in the energies were 11% in rev-vdW-DF2, 34% in vdW-DF2 and 55% in RPBE (4 cases). None of those adsorbates had Bi or Cl. Against the RPA on its own structures, on Cu, Ru, Mo and TiN, r²SCAN+rVV10 bound molecules more strongly by 0.42 eV on average (44%, in 38 cases), and atoms and radicals by 0.45 eV (12%, in 17). rev-vdW-DF2 did so by 21% and 13%. In 70 random cases, two searches that were at least as thorough as this one differed by over 0.05 eV in five (by up to 1.2 eV, or about 50%), and in a sixth only one of them found a minimum with the molecule whole. So a lower structure is missed in a few per cent or more. In 25 cases, 1.3 to 2 times the area moved the energy by 0.02 eV on average (1%), and 0.19 at most. On ten metallic faces two more held layers moved CO's and O's energies by 0.06 eV on average (2%), and by 0.13 at most.", "adsorption_energy_eV": {"r²SCAN+rVV10": -0.7, "rev-vdW-DF2": -0.53, "vdW-DF2": -0.42}, "agreement": "The 3 functionals agree on the sign. They span 0.28 eV, or 40% of r²SCAN+rVV10's value.", "lower_product_from_another_start": {"about": "So in r²SCAN+rVV10 the whole adsorbate is at best metastable. The barrier to this wasn't calculated and may be high, and other products may lie lower.", "binding": "It is split into Bi (bonded to the surface's Cu) and 3 × Cl (bonded to the surface's Cu). Within the adsorbate 3 Bi–Cl bonds opened.", "energy_from_the_same_zero_eV": {"r²SCAN+rVV10": -3.99, "rev-vdW-DF2": -3.12, "vdW-DF2": -1.91}}, "log10_of_the_desorption_rate_per_s": {"about": "Only an estimate, which takes the binding energy for the barrier. Its prefactor of 1e16 per second is assumed, and could be off by two or three powers of ten. Each 0.1 eV of error in the energy is about another, and r²SCAN+rVV10 mostly binds too strongly, so the true rate is probably higher, and may lie outside the range. A reaction may come first.", "150 °C": {"r²SCAN+rVV10": 8, "range_over_the_functionals": [8, 11]}, "300 °C": {"r²SCAN+rVV10": 10, "range_over_the_functionals": [10, 12]}}, "in_r²SCAN+rVV10": {"geometry": {"about": "A bond here is a distance within 0.4 Å of the sum of two covalent radii, or 0.3 Å with H.", "binding": "3 of its Cl are each bonded to 1 Cu of the surface.", "bonds_to_the_surface": {"adsorbate Cl (which had bonds to 1 Bi) to surface Cu": {"ang": [2.42, 2.47, 2.47], "bond_index_ICOBI": [0.12, 0.11, 0.11]}}, "height_of_its_lowest_Cl_over_the_outermost_Cu_ang": 2.4, "its_most_changed_bonds_free_and_adsorbed_ang": {"Bi–Cl": [[2.435, 2.553], [2.431, 2.53], [2.434, 2.527]]}, "largest_move_in_the_slab_but_for_H_ang": {"Cu": 0.05}, "shortest_distance_to_its_periodic_images_ang": 6.47}, "parts_of_the_energy_eV": {"straining_the_slab": 0.05, "straining_the_adsorbate": 0.38, "between_its_periodic_images_without_the_slab": 0.05, "joining_the_two_in_those_shapes": -1.18}, "rVV10's_term_within_the_whole_eV": -0.55, "bader_charges_e": {"net_on_the_adsorbate's_atoms": -0.42, "at_its_closest_bonds_before_and_after": {"adsorbate Cl (which had bonds to 1 Bi)": [-0.53, -0.55], "surface Cu": [-0.03, 0.09]}}, "dipole_of_the_free_adsorbate_debye": 3.81, "work_function_clean_and_covered_eV": [4.93, 3.24], "d_band_centre_of_the_clean_site_from_the_fermi_level_eV": {"Cu": -2.6}, "vibrations": {"about": "Harmonic and unscaled. The slab is fixed but for atoms bonded to the adsorbate (unless 6.5 or more times as heavy as their partner), so some modes are partly the slab's. The zero-point change is with all of it fixed. The adsorbed list has only modes with over 12% of their kinetic energy on the adsorbate. Modes against the surface are rough, and those under 100 cm⁻¹ aren't listed.", "free_per_cm": [348, 325, 322, 117, 102, 102], "adsorbed_per_cm": [235, 190, 176, 148, 140, 103], "change_of_zero_point_energy_on_adsorption_eV": -0.01}, "structure": {"about": "In Å, from the slab's nearest atom, with z along the outward normal.", "cell_ang": [[10.07, 0.0, 0.0], [-5.035, 8.721, 0.0], [0.0, 0.0, 27.0]], "adsorbate": ["Bi 1.28 -0.75 3.86", "Cl -0.50 0.28 2.35", "Cl 3.05 0.31 2.40", "Cl 1.26 -2.81 2.40"], "nearest_atoms_of_the_slab": ["Cu 0.00 0.00 0.00", "Cu 1.28 -2.22 0.00", "Cu 2.56 0.00 0.00", "Cu -2.52 -0.01 -0.06", "Cu -1.25 2.19 -0.06", "Cu 0.01 -4.39 -0.06", "Cu 3.81 2.19 -0.06", "Cu 2.55 -4.39 -0.06", "Cu 5.08 -0.01 -0.06", "Cu -1.27 -2.21 -0.07", "Cu 1.28 2.20 -0.07", "Cu 3.82 -2.21 -0.07"]}}, "as_the_other_functionals_relaxed_it": {"rev-vdW-DF2": {"lattice_longer_by_percent": 1.3, "bond_from_its_Cl_to_Cu_ang": 2.45}, "vdW-DF2": {"lattice_longer_by_percent": 5.4, "binding": "No atom of it is within bonding distance of the surface, and it has no ordinary hydrogen bond.", "distance_from_its_Cl_to_Cu_ang": 3.33}}, "orbital_levels_from_the_vacuum_eV": {"about": "An empty level within 1.2 eV of the vacuum is left out.", "r²SCAN+rVV10": {"free_adsorbate": {"highest_filled": -7.93, "lowest_empty": -2.85}}}, "runs_below": "They are those on the slab with its adsorbate, and any that ran out of memory. The references' had like inputs, and are left out with their warnings. The first steps were stopped after six on purpose, which the DFT code can call a failure.", "run_times": ["relaxations with a learned potential, and not DFT (68 atoms): 21 s on one shared H100.", "search for poses with the learned potential PET-MAD-S 1.6.0 and D3 (68 atoms): 919 s on 16 vCPUs (AMD EPYC).", "r²SCAN+rVV10 first steps from several poses in the DFT code, 6 runs (68 atoms): 298 to 877 s each on 8 vCPUs (AMD EPYC).", "r²SCAN+rVV10 relaxation, 5 runs (68 atoms): 273 to 904 s each on 8 vCPUs (AMD EPYC, Intel Xeon).", "r²SCAN+rVV10 forces at displaced structures, for vibrations, in the DFT code (68 atoms): 3,084 s on 8 vCPUs (AMD EPYC).", "r²SCAN+rVV10 single point, 2 runs (68 atoms): 295 to 466 s each on 16 vCPUs (AMD EPYC).", "rev-vdW-DF2 relaxation, 2 runs (68 atoms): 51 to 88 s each on 8 vCPUs (AMD EPYC).", "rev-vdW-DF2 single point, 2 runs (68 atoms): 48 to 67 s each on 16 vCPUs (AMD EPYC).", "vdW-DF2 relaxation, 2 runs (68 atoms): 191 to 515 s each on 8 vCPUs (AMD EPYC).", "vdW-DF2 single point, 2 runs (68 atoms): 89 s each on 16 vCPUs (AMD EPYC)."]}